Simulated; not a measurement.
{"formula": "RbEuSb", "space_group": "P4/nmm", "property": "electric field gradients and quadrupole couplings", "method": {"name": "r²SCAN+rVV10", "program": "dft", "known_error": "In our tests on 74 crystals, none a known magnet or with a U, 83 quadrupole couplings lay typically 10% from the measured ones, but small ones can be far off, and in four salts with nearly degenerate d orbitals Fe's Mössbauer splittings were mostly 1.6 to 3 times too large."}, "notes": ["The gradients are for atoms at rest. Vzz is the tensor's principal value of largest size. A coupling is the size of eQVzz/h, for the isotope's tabulated quadrupole moment Q (Stone, IAEA, INDC(NDS)-0833, 2021).", "Spin–orbit coupling is left out, which can move the gradients at and beside Eu and Sb. In our tests it moved some heavy elements' by next to nothing, and Bi's in Bi₂Se₃ by over half.", "We haven't compared a gradient at Eu with measurement, so the known error doesn't cover it.", "The gradients are those of the magnetic state, whose order, uneven filling of the orbitals or slight distortion can give a site a gradient or an asymmetry that the structure's symmetry forbids. Where it makes a site's atoms differ, the largest is given. An NQR line leaves out the hyperfine field of that order, which would split it.", "The remaining notes are on the crystal's structure and ground state.", "r²SCAN can make the volume of a compound of divalent Eu 5% too small.", "r²SCAN puts europium's filled 4f states too high, so the real gap may be much wider than r²SCAN's.", "The ground state's two gaps alone don't show whether spin–orbit coupling has inverted the bands.", "With spin–orbit coupling a gap in r²SCAN+rVV10 is usually too narrow, unless the bands are inverted, so it needn't be nearer the real one than the gap without.", "r²SCAN+rVV10 can choose the wrong magnetic order, or give one to a crystal that really has none."], "caution": "The crystal's structure or ground state is in some doubt; see the notes after the results.", "structure": {"origin_choice": 2, "cell": {"a": 5.469, "c": 8.594}, "sites": [["Rb", "2c", 0.25, 0.25, 0.3689], ["Eu", "2a", 0.75, 0.25, 0], ["Sb", "2c", 0.25, 0.25, 0.7952]], "relaxed_in": "r²SCAN+rVV10", "starting_structure": "a calculated one from the Alexandria database"}, "values": {"sites": {"Rb": {"Vzz_1e21_V_per_m2": -0.3, "asymmetry": 0.0, "isotope": "87Rb", "quadrupole_coupling_size_MHz": 0.954, "highest_NQR_line_MHz": 0.477}, "Eu": {"Vzz_1e21_V_per_m2": 4.5, "asymmetry": 0.0, "isotope": "151Eu", "quadrupole_coupling_size_MHz": 98.2, "highest_NQR_line_MHz": 29.4}, "Sb": {"Vzz_1e21_V_per_m2": 5.23, "asymmetry": 0.0, "Vzz_axis": "along c", "isotope": "121Sb", "quadrupole_coupling_size_MHz": 68.6, "highest_NQR_line_MHz": 20.6}}}, "ground_state": {"method": "r²SCAN+rVV10", "program": "dft", "energy_above_hull_meV_per_atom": 20, "magnetic_order": "ferromagnetic", "kind_of_order_is_decided_in_this_method": false}, "notes_on_the_results": {"notes": ["By Löwdin's projections, Sb's p orbital along the axis of Vzz holds 1.39 electrons, and the two across it 1.42 each on average. These counts move charge from anions to cations, so they compare only between sites with like neighbours, and to about 0.03 electron. In our tests an imbalance of under 0.2 electron followed the gradient poorly.", "The remaining notes are on the crystal's structure and ground state.", "The magnetic order is undecided, since the lowest states are too close to rank with confidence.", "The gap depends on the order: in r²SCAN+rVV10 and on the same k-points, another state, with opposed spins and no net moment, has a gap that is 0.11 eV wider."]}, "run_times": {"this_property": ["r²SCAN+rVV10 single point with electric field gradients (6 atoms, 256 k-points, spin-polarised): 93 s on 4 vCPUs (Intel Xeon).", "r²SCAN+rVV10 single point (6 atoms, 256 k-points, spin-polarised): 2.0 min on 4 vCPUs (Intel Xeon).", "Together these used 14 vCPU-minutes."]}}